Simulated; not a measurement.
{"formula": "Mg3CdTe4", "space_group": "P-43m", "property": "effective masses", "method": {"name": "r²SCAN+rVV10 without spin–orbit coupling or phonons, as the bare bands' conductivity masses, averaged over each edge's carriers at 300 K", "program": "The DFT code and BoltzTraP2 26.3.1", "known_error": "In our tests against HSE06 with spin–orbit coupling, r²SCAN's mean masses were 8% off for the electrons of 12 semiconductors and 13% off for the holes of nine, which were mostly too light."}, "notes": ["The distance to the next band is the least at one k-point, among the states within 0.1 eV of the edge.", "Spin–orbit coupling on its heavy atoms can change the masses markedly.", "Spin–orbit coupling splits a degenerate valence top, and in our tests on nine cubic crystals made the holes' density-of-states mass 1.8 times lighter.", "The remaining notes are on the crystal's structure and ground state.", "The gap in r²SCAN+rVV10 is typically 20 to 30% too narrow, by our tests.", "With spin–orbit coupling a gap in r²SCAN+rVV10 is usually too narrow, so it needn't be nearer the real one than the gap without."], "structure": {"cell": {"a": 6.458}, "sites": [["Mg", "3c", 0, 0.5, 0.5], ["Cd", "1a", 0, 0, 0], ["Te", "4e", 0.253, 0.253, 0.253]], "relaxed_in": "r²SCAN+rVV10", "starting_structure": "a calculated one from the Alexandria database"}, "values": {"electron_mass_mₑ": 0.2, "electron_density_of_states_mass_mₑ": 0.19, "effective_density_of_conduction_states_at_300_K_per_cm3": 2.1e+18, "conduction_bottom_at": "Γ", "distance_to_the_next_conduction_band_eV": 0.62, "hole_mass_mₑ": 0.86, "hole_density_of_states_mass_mₑ": 3.0, "effective_density_of_valence_states_at_300_K_per_cm3": 1.3e+20, "valence_top_at": "Γ", "distance_to_the_next_valence_band_eV": 0.0}, "ground_state": {"method": "r²SCAN+rVV10", "program": "dft", "energy_above_hull_meV_per_atom": 2, "magnetic_order": "none"}, "notes_on_the_results": {"notes": ["Three bands meet at the valence top."]}, "run_times": {"this_property": ["r²SCAN+rVV10 single point with band energies, 2 runs (8 atoms, 32 k-points): 6 s (bands at 1 k-point) and 8 s (bands at 19 k-points) on 4 vCPUs (AMD EPYC).", "r²SCAN+rVV10 single point with band energies, 5 runs (8 atoms, 32 k-points): from 9 s (bands at 93 k-points) to 15 s (bands at 320 k-points) on 16 vCPUs (AMD EPYC), summing to 61 s.", "BoltzTraP2, band interpolation and Boltzmann transport (8 atoms, 4 bands, 519 irreducible k-points): 8 s on 4 vCPUs (AMD EPYC).", "Together these used 18 vCPU-minutes."]}}